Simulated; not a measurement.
{"formula": "Sc2Fe3Si", "space_group": "R-3m", "property": "altermagnetism and spin splitting", "method": {"name": "r²SCAN", "program": "dft", "known_error": "Its classing of a given order agreed with a second analysis for all 137 antiferromagnets in our tests, so it is as sure as the calculated order and structure."}, "notes": ["The remaining notes are on the crystal's structure and ground state.", "r²SCAN puts the magnetic metals Cr, Fe and Co too low in energy beside many of their compounds, so one that has been made can seem unstable, most of all where that element is among its competing phases.", "r²SCAN can give a metal moments that are too large, or that the real one lacks, and can choose the wrong order."], "caution": "The crystal's structure or ground state is in some doubt; see the notes after the results.", "structure": {"cell": {"a": 4.986, "c": 12.122}, "sites": [["Sc", "6c", 0, 0, 0.3768], ["Fe", "9d", 0.5, 0, 0.5], ["Si", "3a", 0, 0, 0]], "relaxed_in": "r²SCAN", "starting_structure": "a calculated one from the Alexandria database"}, "values": {"is_altermagnet": false, "largest_spin_moment_within_a_sphere_μB": 2.35}, "ground_state": {"method": "r²SCAN", "program": "dft", "energy_above_hull_meV_per_atom": 21, "magnetic_order": "antiferromagnetic"}, "notes_on_the_results": {"notes": ["In the calculated order, spins are parallel out to 2.49 Å, and opposed in all of the Fe–Fe pairs at 4.29 Å and in none at 4.32 Å. The real crystal's pattern can be another.", "It isn't an altermagnet, since a translation takes one spin's atoms to the other's, which makes the two spins' bands the same at every k-point. None of the orders that were searched is one.", "The remaining notes are on the crystal's structure and ground state.", "The crystal lies 21 meV per atom above another structure of this formula, one from the Materials Project in space group P6_3/mmc."]}}